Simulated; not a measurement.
{"formula": "Na3Ca(BO3)2", "space_group": "P-3m1", "property": "magnetic ordering temperature, exchange couplings and magnons", "method": {"name": "r²SCAN linear response, with a classical Monte Carlo", "program": "The DFT code and UppASD 6.0.2"}, "notes": ["These values belong to the calculated collinear order, which may well not be the real one, and another order would have others.", "The spins are turned slightly, with all the electrons free to relax, and the energy is mapped on E = −Σ J e·e over pairs of unit vectors, so a positive J favours parallel spins.", "The Curie–Weiss temperature is much rougher than an ordering temperature, and can have the wrong sign where couplings compete.", "A coupling's neighbours are the number of such pairs that an atom of its first site has, on average.", "The remaining notes are on the crystal's structure and ground state.", "r²SCAN can give a metal moments that are too large, or that the real one lacks, and can choose the wrong order."], "caution": "Some of these results are doubtful; see the notes after them.", "values": {"curie_temperature_K": 49, "mean_field_temperature_K": 154, "curie_weiss_temperature_K": 154, "model_keeps_the_order": true, "magnon_bandwidth_meV": 703, "spin_wave_stiffness_meV_Å2": 117, "exchange_stiffness_pJ_per_m": 0.3, "mean_spins_with_what_they_induce_μB": {"O": 0.17}, "chief_couplings": [{"pair": "O–O", "distance_Å": 2.36, "neighbours": 2, "J_meV": 15.1}, {"pair": "O–O", "distance_Å": 2.97, "neighbours": 2, "J_meV": 3.1}, {"pair": "O–O", "distance_Å": 3.53, "neighbours": 2, "J_meV": 0.06}, {"pair": "O–O", "distance_Å": 3.59, "neighbours": 2, "J_meV": -0.02}, {"pair": "O–O", "distance_Å": 4.63, "neighbours": 4, "J_meV": 0.13}, {"pair": "O–O", "distance_Å": 4.63, "neighbours": 1, "J_meV": -0.04}, {"pair": "O–O", "distance_Å": 5.33, "neighbours": 4, "J_meV": 1.0}, {"pair": "O–O", "distance_Å": 5.33, "neighbours": 2, "J_meV": 0.0}]}, "structure": {"cell": {"a": 5.333, "c": 6.242}, "sites": [["Na", "1a", 0, 0, 0], ["Na", "2d", "1/3", "2/3", 0.2117], ["Ca", "1b", 0, 0, 0.5], ["B", "2d", "1/3", "2/3", 0.7444], ["O", "6i", 0.1856, 0.8144, 0.7475]], "relaxed_in": "r²SCAN", "starting_structure": "a calculated one from the Alexandria database"}, "ground_state": {"method": "r²SCAN", "program": "dft", "energy_above_hull_meV_per_atom": 82, "magnetic_order": "ferromagnetic", "kind_of_order_is_decided_in_this_method": false}, "notes_on_the_results": {"notes": ["No d or f shell in it has a moment of over 0.25 μB, so the model takes the atoms with the largest moments for its spins. Such moments needn't act as rigid spins, so its temperatures may be far off.", "An oxide or a halide without a gap is often a false metal, whose couplings can be far from the real crystal's.", "In this calculation it is a metal.", "All of one atom's couplings add up to: O +39.7 meV. The model fades them out between 12 and 24 Å, and each sum is of the faded ones, though the chief couplings are given whole.", "In the model this order is stable against every small turn, so no spiral, canting or other order lies lower.", "In one direction its order has next to no stiffness, since its layers or chains are hardly coupled or since couplings cancel, and a lone layer or chain of such spins never quite orders. So the Monte Carlo's figure is only an estimate: the temperature at which the order spreads across the finite sample that was simulated, or across one of its layers. Whether and where the real crystal orders would depend on its anisotropy and on quantum fluctuations, which are left out.", "The magnons are from linear spin-wave theory without anisotropy. Their stiffness is the geometric mean of three principal values that run from 6.0 to 510 meV Å². The higher magnons would be broadened by the electrons' spin flips. The model holds these small moments at a fixed size, so its magnons may be far off.", "The response is on a k-mesh of 800 points, with a smearing of 0.1 eV.", "Moments this small change their size as they turn, which the model leaves out, so the temperatures may be wrong by a factor of two or more.", "A metal's distant couplings converge slowly. In our test on 142 metals of up to 16 atoms, by the force theorem, a k-mesh 1.5 times as fine, with the couplings faded out by 36 Å, changed the mean-field temperature by a median 1%. It changed those stiffnesses and magnon speeds that we would give as values by a median 3%, and one in ten by over 14%, and it reversed the order's stability against small turns in 9 of the metals.", "The remaining notes are on the crystal's structure and ground state.", "The magnetic order is undecided, since a rougher run with opposed spins, which are slight within the atomic spheres, ended near or below parallel spins and wasn't followed up.", "The ground state's Fermi level lies about 0.5 eV below a gap of about 3.1 eV, with 1 hole between them for every 12 atoms. The crystal's carriers and moments are those of holes in its anions' p bands. A functional without exact exchange spreads such holes too far, and so can a hybrid on the same symmetric structure. A real crystal would probably trap them, on single anions or in bonds between two, and not be a magnetic metal."]}, "run_times": {"this_property": ["r²SCAN single point (12 atoms, 5×5×5 k-mesh, spin-polarised, light settings): 10 s on 4 vCPUs (Intel Xeon).", "r²SCAN single point with exchange couplings (12 atoms, 800 k-points, spin-polarised): 3.3 min on 8 vCPUs (Intel Xeon).", "UppASD, classical Heisenberg Monte Carlo temperature scan with the model's ground state and spin waves (6 spins and 6,774 couplings per cell, supercells of some thousands of spins): 10 min on 2 vCPUs (AMD EPYC).", "Together these used 47 vCPU-minutes."]}}